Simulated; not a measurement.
{"formula": "Ca2ScIn3", "space_group": "Cmmm", "property": "relaxed structure and formation energy", "method": {"name": "r²SCAN", "program": "dft", "known_error": "On alloys and other crystals with few anions or none in our tests, it missed measured formation enthalpies by 0.05 eV per atom and volumes by 1.5% on average. Its competing phases and elements may have used any of our builds. Put on one zero, their energies agreed within 0.13 meV per atom in nine of ten, but about one magnetic run in fifty ended in another state."}, "notes": ["A learned potential took the relaxation's first steps, and DFT finished it. No distortion of lower symmetry was looked for, except any that an order of spins or orbitals brings, so the crystal may be unstable against one.", "The hull is built from a list of measured and predicted phases of these elements, in the same method. Most of those were relaxed by a learned potential and then loosely by DFT, which in a few left the potential's cell as it was.", "In our tests the cohesive energies of 22 transition metals missed by 0.4 eV per atom on average, and a compound carries its elements' errors in proportion.", "The states at the Fermi level are averaged over about 0.1 eV.", "A label such as Ca1 counts that element's sites, in the structure's order.", "The formation energy is relative to fcc Ca, hcp Sc (ferromagnetic in r²SCAN, unlike the real metal; the moments lower that metal by about 40 meV per Sc atom) and tetragonal In.", "Our list of phases has no other structure of this formula, so none was compared."], "values": {"formation_energy_eV_per_atom": -0.538, "energy_above_hull_meV_per_atom": 38, "cohesive_energy_eV_per_atom": 3.1, "band_gap_eV": 0.0, "states_at_fermi_level_per_eV_per_atom": 0.46, "unenhanced_sommerfeld_coefficient_mJ_per_K2_per_mol_of_atoms": 1.08, "density_g_per_cm3": 4.99, "volume_Å3_per_atom": 26.05, "magnetic_order": "none", "dimensions_of_bonding": 3, "is_polar": false, "nearest_neighbours_Å": {"Sc–In": 3.1, "Ca–In": 3.16}, "neighbours": {"Ca1": "8 In (4 at 3.31 and 4 at 3.39 Å) and 6 Ca (4 at 3.68 and 2 at 3.77 Å)", "Ca2": "8 In (4 at 3.16 and 4 at 3.23 Å), 4 Sc at 3.71 Å and 2 Ca at 3.77 Å", "Ca3": "8 In (2 at 3.27, 2 at 3.30 and 4 at 3.32 Å), 4 Ca (2 at 3.68 and 2 at 3.80 Å) and 2 Sc at 3.77 Å", "Sc": "8 In (2 at 3.10, 2 at 3.15 and 4 at 3.16 Å), 4 Ca (2 at 3.71 and 2 at 3.77 Å) and 2 Sc at 3.74 Å", "In1": "2 Sc at 3.15 Å, 6 Ca (2 at 3.16, 2 at 3.27 and 2 at 3.31 Å) and 1 In at 3.50 Å", "In2": "3 Sc (1 at 3.10 and 2 at 3.16 Å), 5 Ca at 3.23 to 3.39 Å and 3 In (1 at 3.49 and 2 at 3.60 Å)"}, "lowest_mixture_of_other_formulas": [{"formula": "CaIn", "space_group": "I4/mmm", "share_of_atoms": 0.667, "formation_energy_eV_per_atom": -0.586, "structure_is_from": "the Materials Project"}, {"formula": "ScIn", "space_group": "P4/mmm", "share_of_atoms": 0.333, "formation_energy_eV_per_atom": -0.556, "structure_is_from": "the Materials Project"}], "energy_above_that_mixture_meV_per_atom": 38}, "structure": {"cell": {"a": 5.257, "b": 15.788, "c": 7.532}, "sites": [["Ca", "2a", 0, 0, 0], ["Ca", "2d", 0, 0, 0.5], ["Ca", "4i", 0, 0.337, 0], ["Sc", "4j", 0, 0.3344, 0.5], ["In", "4l", 0, 0.5, 0.2675], ["In", "8n", 0, 0.1719, 0.2686]], "relaxed_in": "r²SCAN", "before_relaxation": {"source": "a calculated one from the Alexandria database", "space_group": "Cmmm", "cell": {"a": 5.272, "b": 15.802, "c": 7.614}, "sites": [["Ca", "2a", 0, 0, 0], ["Ca", "2d", 0, 0, 0.5], ["Ca", "4i", 0, 0.3367, 0], ["Sc", "4j", 0, 0.3349, 0.5], ["In", "4l", 0, 0.5, 0.2654], ["In", "8n", 0, 0.1721, 0.2677]]}}, "notes_on_the_results": {"notes": ["No lower state came from starting with parallel or opposed spins."]}, "run_times": {"relaxation_and_ground_state": ["The learned potential PET-MAD, first guess at the structure, which DFT may not use (12 atoms): 14 s on 4 vCPUs (AMD EPYC).", "r²SCAN single point, 7 runs (12 atoms): from 12 s (120 k-points, light settings) to 40 s (120 k-points, spin-polarised, light settings) on 4 vCPUs (AMD EPYC), summing to 2.5 min.", "r²SCAN single point, 5 runs: from 12 s (24 atoms, 80 k-points, spin-polarised, light settings) to 17 s (24 atoms, 72 k-points, spin-polarised, light settings) on 16 vCPUs (AMD EPYC), summing to 71 s.", "r²SCAN relaxation (12 atoms, 144 k-points, 5 steps): 14 s on 16 vCPUs (AMD EPYC).", "r²SCAN single point with band energies (12 atoms, 144 k-points, bands at 134 k-points): 17 s on 16 vCPUs (AMD EPYC).", "Together these used 38 vCPU-minutes."]}}